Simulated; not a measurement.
{"material": "amorphous SiO₂/largely crystalline HfO₂ with an oxide layer of W, at 3.6×10¹⁴ cations/cm²", "family": "thinner and thicker dipole layers between amorphous silica and largely crystalline hafnia", "design": {"dopant": "W", "codopant": null, "share": 50, "cations": 4}, "added_cations_1e14_per_cm2": {"W": 3.63}, "method": "Learned potentials made this structure. NEP89 quenched the two films, and PET-MAD relaxed them, and then, with every mass set to 25 u, melted the middle of the stack at 5000 K, held it at 3200 K for 4.5 ps, cooled it to 1400 K in 9 ps and then to 100 K, and relaxed it. r²SCAN at 500 eV (PAW, Γ point, dipole correction) then relaxed it for up to 12 steps, towards 0.12 eV/Å. Atoms tagged 0 stayed where the potentials put them, and those tagged 2 moved as one body. The undoped stacks' and crystalline oxides' values were calculated beforehand in the DFT code, with the same PAW files. A threshold shift is the vacuum step of a blank, which is the same stack with a layer of HfO₂, less this stack's. The blank's layer has as many cations as this one. What HSE06 adds to the blank is taken from a blank with eight. No cell was tested for whether bonds still join the silica to the hafnia.", "check_against_measurements": "At this dose the method failed its check. With La, Al and Y, mean shifts from the blank were 0.165 V off, where predicting no shift gives 0.166, though the three came out in the measured order. From the stack with no layer, which wasn't the check's zero, they were 0.05 V off. The measured values were interpolated or scaled from other doses, and the other elements and quantities are unchecked at this one. No measured shift was compared for W.", "limits": "There is no silicon channel, gate metal or fixed charge, and the layer was put at the interface by hand. The potentials have no explicit long-range electrostatics. PET-MAD's energies favour large dipoles more than r²SCAN's do, so it probably exaggerates differences between layers. The slab's free faces can set its gap. The melt's height is fixed by an assumed volume for each oxide, which the added thickness mostly repeats.", "note": "This is one small glass. Its step scatters from glass to glass by 0.6 to 1.2 V, depending on the layer, so only the mean of many is a prediction. A state's shares are as the DFT code divides it among the atoms, and another division would give other shares.", "zero_of_the_shifts": "The blank only adds HfO₂ to HfO₂, which should shift nothing, yet its vacuum step lies 0.21 ± 0.05 V from that of the stack with no layer, for an unknown cause. So the zero of these shifts is unsure by about that much, and those from the blank were mostly more negative than the measured ones. This layer's mean shift is negative from the blank and positive from the stack with no layer, so the calculation doesn't show which way it moves a threshold.", "threshold_shift_of_all_cells_V": {"mean": -0.189, "standard_error": 0.075, "cells": 126, "mean_from_the_stack_with_no_layer": 0.023}, "r2SCAN": {"vacuum_step_hafnia_less_silica_eV": 1.941, "slab_gap_eV": 2.045, "highest_filled_state_shares": {"Si": 0.0, "O": 0.95, "Hf": 0.05, "W": 0.0}, "lowest_empty_state_shares": {"Si": 0.36, "O": 0.63, "Hf": 0.0, "W": 0.0}, "threshold_shift_V": -3.597, "largest_force_left_eV_per_angstrom": 0.192, "dopants": {"W": {"effective_coordination_number": 4.65, "oxygen_bond_angstrom": 1.847, "share_of_its_oxygens_on_Si": 0.05, "share_of_its_oxygens_on_Hf": 0.84}}, "Si_O_Si_bridges": 46, "oxygens_on_one_Si": 3, "O_O_bonds": 0}, "structure_from_the_learned_potentials": {"cell_angstrom": [10.5, 10.5, 29.0], "elements": "Si O O Si O O Si O O O O O O O O O O O Si Si O Si O O O O Si Si O O Si O O Si Si O Si O Si Si O O O O Si Si O O O O O O O Si Si O O O Si Si Si O O Si O O O Si O O O Si O O O O Hf O O O O Hf O O O O Hf O O O O O O Hf O Hf O O Hf O O O O Hf Hf Hf Hf Hf O Hf Hf Hf Hf O Hf Hf Hf O Hf O O O O Hf O Hf O O O O O O O O O O Hf O O Hf O Hf O O O O O W O O W O W O O O O O W O", "tags": "0010011010001101100100001001101110110010011110000110110111001001011101011112112111121122221212222122122211212111212211221112211122121222112221121111111111111111", "positions_angstrom": [[9.808, 4.388, 6.247], [6.827, 3.411, 8.041], [10.193, 5.099, 14.568], [0.954, 9.727, 6.695], [6.502, 7.398, 5.699], [4.929, 6.77, 10.147], [3.022, 4.507, 9.413], [2.878, 5.903, 8.603], [8.659, 7.457, 10.023], [0.759, 0.532, 5.709], [5.803, 4.938, 6.251], [9.678, 7.114, 7.703], [5.491, 5.433, 12.647], [4.315, 1.096, 11.746], [9.866, 4.404, 7.862], [3.023, 8.285, 9.594], [9.679, 1.257, 12.148], [4.779, 7.23, 7.536], [6.358, 0.833, 6.683], [8.673, 0.183, 11.422], [8.28, 4.0, 5.853], [10.03, 7.358, 6.139], [0.396, 3.266, 5.754], [7.738, 0.859, 7.581], [6.159, 4.573, 10.347], [0.888, 8.255, 6.013], [6.811, 3.658, 6.444], [9.659, 7.736, 11.306], [2.124, 10.057, 11.26], [4.859, 0.7, 7.399], [0.075, 3.417, 8.887], [3.0, 7.882, 12.397], [6.092, 2.824, 12.686], [3.263, 0.778, 7.833], [5.827, 3.404, 9.307], [3.482, 4.798, 10.951], [3.914, 7.117, 8.879], [10.159, 9.804, 7.717], [5.885, 1.609, 11.652], [6.037, 6.415, 6.894], [4.265, 3.652, 8.86], [10.476, 3.875, 12.389], [6.039, 2.013, 10.074], [1.606, 3.736, 9.134], [5.018, 5.454, 11.113], [0.844, 1.93, 6.559], [7.196, 6.24, 8.053], [6.655, 10.052, 5.702], [10.175, 5.834, 5.573], [1.691, 2.054, 11.441], [9.59, 6.475, 12.309], [2.39, 1.992, 7.122], [0.73, 7.886, 10.876], [2.859, 0.961, 11.018], [7.415, 8.677, 6.096], [9.098, 9.176, 11.865], [9.894, 2.855, 10.169], [3.125, 1.05, 9.406], [9.21, 0.554, 8.228], [8.287, 7.394, 8.471], [0.122, 2.476, 11.644], [6.299, 2.237, 5.838], [8.869, 8.301, 5.452], [2.243, 8.47, 11.049], [10.222, 1.77, 7.759], [8.002, 4.557, 13.052], [7.111, 0.502, 11.807], [6.44, 4.27, 13.421], [7.6, 8.695, 7.738], [8.985, 0.351, 9.8], [2.43, 9.941, 7.363], [9.541, 5.032, 13.12], [9.017, 2.671, 16.509], [6.243, 10.149, 16.689], [4.539, 4.596, 18.761], [6.211, 9.043, 23.537], [5.486, 0.681, 18.099], [2.779, 9.065, 15.959], [2.713, 9.046, 23.539], [0.889, 3.99, 16.971], [6.532, 10.468, 19.7], [9.492, 4.117, 17.826], [9.939, 0.126, 19.968], [4.457, 6.64, 21.535], [2.607, 6.613, 14.807], [5.329, 6.377, 17.247], [4.456, 2.642, 23.111], [9.709, 6.604, 23.496], [0.959, 9.365, 21.726], [2.709, 3.791, 23.549], [6.153, 6.032, 19.991], [6.207, 1.349, 23.482], [9.037, 10.148, 17.498], [2.71, 10.48, 22.006], [0.952, 1.394, 21.526], [6.211, 10.48, 22.009], [4.455, 1.39, 21.525], [2.226, 6.172, 17.59], [9.711, 10.484, 22.012], [9.711, 9.048, 23.544], [9.781, 5.249, 19.762], [4.46, 9.363, 21.72], [7.96, 1.393, 21.53], [4.461, 7.896, 23.116], [2.702, 4.192, 18.097], [7.985, 6.377, 19.361], [0.957, 2.642, 23.116], [6.079, 8.152, 16.762], [6.204, 3.791, 23.539], [0.815, 6.81, 19.253], [8.339, 9.572, 19.29], [5.632, 4.281, 16.957], [7.962, 7.896, 23.116], [8.11, 7.953, 16.004], [6.208, 5.231, 22.015], [2.708, 5.232, 22.021], [4.294, 6.565, 19.246], [5.011, 8.072, 14.742], [0.96, 7.898, 23.121], [9.707, 1.352, 23.486], [6.207, 4.338, 14.988], [3.737, 3.853, 16.479], [0.245, 7.601, 15.116], [9.709, 5.234, 22.022], [7.963, 6.642, 21.534], [0.983, 5.784, 15.939], [7.658, 4.904, 17.952], [3.568, 0.59, 17.241], [7.96, 4.116, 21.729], [7.964, 9.365, 21.723], [2.486, 5.44, 19.897], [2.71, 6.603, 23.492], [9.487, 7.883, 19.652], [2.705, 1.349, 23.477], [0.959, 4.118, 21.734], [6.213, 6.601, 23.486], [10.13, 1.124, 16.482], [9.962, 10.023, 15.225], [4.455, 4.114, 21.724], [7.958, 2.645, 23.116], [9.707, 3.793, 23.548], [2.556, 9.331, 18.159], [7.26, 8.036, 18.436], [0.955, 6.645, 21.538], [2.487, 7.925, 19.556], [2.216, 2.661, 19.366], [0.66, 8.476, 17.65], [9.786, 8.545, 16.267], [6.04, 2.446, 17.699], [1.046, 0.595, 17.848], [0.954, 1.403, 19.544], [2.972, 10.032, 13.833], [3.017, 0.623, 15.392], [1.425, 1.456, 15.367], [10.053, 6.2, 17.371], [2.413, 0.081, 19.822], [4.509, 8.627, 18.174], [4.233, 1.643, 14.799], [3.308, 8.174, 14.307], [10.114, 2.528, 19.006]]}, "structure_after_r2SCAN": {"cell_angstrom": [10.5, 10.5, 29.0], "elements": "Si O O Si O O Si O O O O O O O O O O O Si Si O Si O O O O Si Si O O Si O O Si Si O Si O Si Si O O O O Si Si O O O O O O O Si Si O O O Si Si Si O O Si O O O Si O O O Si O O O O Hf O O O O Hf O O O O Hf O O O O O O Hf O Hf O O Hf O O O O Hf Hf Hf Hf Hf O Hf Hf Hf Hf O Hf Hf Hf O Hf O O O O Hf O Hf O O O O O O O O O O Hf O O Hf O Hf O O O O O W O O W O W O O O O O W O", "tags": "0010011010001101100100001001101110110010011110000110110111001001011101011112112111121122221212222122122211212111212211221112211122121222112221121111111111111111", "positions_angstrom": [[9.808, 4.388, 6.247], [6.827, 3.411, 8.041], [9.976, 5.211, 14.485], [0.954, 9.727, 6.695], [6.502, 7.398, 5.699], [4.903, 6.808, 10.151], [3.018, 4.504, 9.401], [2.878, 5.903, 8.603], [8.56, 7.498, 10.014], [0.759, 0.532, 5.709], [5.803, 4.938, 6.251], [9.678, 7.114, 7.703], [5.458, 5.466, 12.609], [4.289, 0.979, 11.677], [9.866, 4.404, 7.862], [2.978, 8.306, 9.461], [9.674, 1.254, 12.131], [4.779, 7.23, 7.536], [6.358, 0.833, 6.683], [8.661, 0.187, 11.424], [8.28, 4.0, 5.853], [10.03, 7.358, 6.139], [0.396, 3.266, 5.754], [7.738, 0.859, 7.581], [6.139, 4.609, 10.308], [0.888, 8.255, 6.013], [6.811, 3.658, 6.444], [9.599, 7.742, 11.263], [1.917, 10.116, 10.973], [4.859, 0.7, 7.399], [0.072, 3.436, 8.905], [2.869, 8.014, 12.18], [5.966, 2.82, 12.614], [3.263, 0.778, 7.833], [5.822, 3.407, 9.31], [3.468, 4.805, 10.93], [3.914, 7.117, 8.879], [10.159, 9.804, 7.717], [5.836, 1.572, 11.623], [6.037, 6.415, 6.894], [4.265, 3.652, 8.86], [10.433, 3.885, 12.374], [6.011, 2.006, 10.049], [1.61, 3.731, 9.095], [4.993, 5.476, 11.094], [0.844, 1.93, 6.559], [7.196, 6.24, 8.053], [6.655, 10.052, 5.702], [10.175, 5.834, 5.573], [1.693, 2.088, 11.445], [9.522, 6.426, 12.16], [2.39, 1.992, 7.122], [0.623, 7.885, 10.692], [2.808, 0.955, 10.988], [7.415, 8.677, 6.096], [9.077, 9.176, 11.848], [9.902, 2.846, 10.168], [3.142, 1.116, 9.383], [9.21, 0.554, 8.228], [8.287, 7.394, 8.471], [0.117, 2.48, 11.667], [6.299, 2.237, 5.838], [8.869, 8.301, 5.452], [2.108, 8.529, 10.848], [10.222, 1.77, 7.759], [7.905, 4.503, 12.909], [7.097, 0.509, 11.777], [6.356, 4.257, 13.358], [7.6, 8.695, 7.738], [8.975, 0.348, 9.791], [2.43, 9.941, 7.363], [9.422, 5.025, 13.033], [8.662, 2.966, 15.985], [5.834, 10.341, 16.424], [4.146, 4.798, 18.534], [5.787, 9.242, 23.228], [5.074, 0.853, 17.84], [2.42, 9.298, 15.677], [2.289, 9.244, 23.23], [0.532, 4.33, 16.765], [6.1, 10.607, 19.412], [9.087, 4.277, 17.428], [9.516, 0.346, 19.65], [4.034, 6.839, 21.226], [2.245, 6.877, 14.562], [4.968, 6.544, 16.928], [4.032, 2.841, 22.802], [9.285, 6.803, 23.187], [0.536, 9.564, 21.417], [2.285, 3.99, 23.24], [5.756, 6.257, 19.67], [5.783, 1.548, 23.173], [8.626, 10.302, 17.235], [2.286, 10.679, 21.697], [0.528, 1.593, 21.217], [5.788, 10.679, 21.7], [4.031, 1.588, 21.217], [1.978, 6.414, 17.32], [9.287, 10.683, 21.703], [9.287, 9.246, 23.235], [9.385, 5.409, 19.464], [4.036, 9.562, 21.411], [7.536, 1.592, 21.221], [4.037, 8.095, 22.807], [2.319, 4.384, 17.835], [7.598, 6.536, 19.064], [0.533, 2.841, 22.807], [5.7, 8.33, 16.494], [5.78, 3.99, 23.23], [0.388, 7.004, 19.039], [7.906, 9.73, 19.035], [5.28, 4.436, 16.793], [7.538, 8.095, 22.808], [7.68, 8.186, 15.653], [5.784, 5.43, 21.706], [2.284, 5.43, 21.713], [3.88, 6.772, 18.966], [4.695, 8.3, 14.489], [0.536, 8.097, 22.812], [9.284, 1.551, 23.178], [6.059, 4.34, 14.892], [3.406, 3.931, 16.28], [-0.229, 7.832, 14.762], [9.286, 5.433, 21.714], [7.539, 6.841, 21.225], [0.617, 6.174, 15.812], [7.259, 5.047, 17.687], [3.18, 0.817, 16.917], [7.536, 4.315, 21.42], [7.54, 9.564, 21.415], [2.064, 5.65, 19.602], [2.286, 6.802, 23.183], [9.1, 8.084, 19.395], [2.282, 1.548, 23.168], [0.535, 4.317, 21.425], [5.789, 6.8, 23.178], [9.676, 1.373, 16.299], [9.546, 10.283, 14.956], [4.031, 4.312, 21.415], [7.534, 2.844, 22.807], [9.283, 3.992, 23.239], [2.141, 9.477, 17.84], [6.896, 8.205, 18.134], [0.532, 6.844, 21.229], [2.041, 8.161, 19.296], [1.625, 2.909, 19.084], [0.29, 8.592, 17.274], [9.346, 8.788, 15.95], [5.712, 2.594, 17.512], [0.71, 0.655, 17.53], [0.546, 1.498, 19.215], [2.54, 10.234, 13.552], [2.574, 0.88, 15.116], [0.98, 1.691, 15.11], [9.578, 6.44, 17.118], [2.021, 0.303, 19.495], [4.098, 8.79, 17.883], [3.714, 1.918, 14.42], [2.989, 8.407, 14.086], [9.683, 2.48, 18.297]]}, "run_times": ["melt and quench of 2 cells with the learned potential PET-MAD, 64 runs (160 atoms): 2,167 to 4,503 s each on 4 vCPUs (AMD EPYC, Intel Xeon).", "r²SCAN relaxation, 128 runs (160 atoms): 120 to 863 s each on 16 vCPUs (AMD EPYC, Intel Xeon).", "HSE06 single point, 4 runs (160 atoms): 440 to 1,287 s each on 16 vCPUs (AMD EPYC, Intel Xeon)."]}